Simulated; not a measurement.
{"property": "segregation of a dopant, solute or vacancy to a planar fault", "host": "Al", "host_structure": "fcc", "fault": "coherent twin boundary on (1 1 1)", "guest": "Au on a site of Al", "series": ["Guests on sites of Al at the coherent twin boundary on (1 1 1) in fcc Al"], "definition": "A segregation energy is that of the cell with the guest at a site, less that with it at the reference, 9.2 Å from the fault's middle. A negative one means that the fault binds the guest.", "method": "r²SCAN in VASP 6.6.1, with plane waves and PAW, in a fixed periodic cell of 192 sites, in which the faults lie 18 Å apart and the guest 9.8 Å from its images. The learned potential PET-MAD, which knows no charge, relaxed 15 starts, with the guest or its neighbours pushed off each site. r²SCAN relaxed every atom, from each ideal site, with no shake to break a start's symmetry. It took the PAW files Al and Au, and our own optimiser moved the atoms. Any Bader charges are critic2's, on VASP's grid, and any moments are within the PAW spheres. The plane waves had a cutoff of 350 eV, with Gaussian smearing of 0.2 eV, and energies are taken to zero width. It was relaxed on 4×4×1 k-points, and its energy is on 10×10×2. Each final structure was run with and without spin, on the coarser mesh, and the lower state kept. PBEsol and RPBE repeated the main sites as single points on r²SCAN's structures, at 350 and 350 eV. The structures were scaled by 1.007 for PBEsol and 1.018 for RPBE, which brings the pure host to that functional's own volume. There is no spin–orbit coupling, and no vibration or temperature. Neighbours are listed out to 3.44 Å, or to 1.22 times the nearest one's distance if that is more. The clean fault's and the perfect crystal's values are from smaller cells, with their own meshes and cutoffs.", "known_errors": "No segregation energy has been checked directly. The changes that they imply in an intrinsic fault's energy missed their check against four measured alloys of Cu and Ag, with 5 to 10% of solute: all fell, as measured, but the median error was 75% (8 mJ/m²), and the three of Cu fell too far. Wider or longer cells, or denser k-meshes, moved the energies of ten substitutional solutes in nonmagnetic elemental metals by 0.005 eV (5%) on average, and at most by 0.02. Larger cells weren't tried in compounds. A search with three times the starts and no symmetry changed one of 13 cases drawn at random, none of them an interstitial, by over 0.01 eV. That was Ni in TiN, by 0.06, which can leave its site in several directions. A metal's expansion is an estimate, corrected by the finer mesh's stress and a guessed stiffness, and can differ by 0.05 Å from its relaxed structure's. Any checks and tests that are quoted were made in another program, our DFT code, on like cells. On six nonmagnetic solutes in metals, the two programs' segregation energies differed on average by 0.005 eV (6%) in r²SCAN, and 0.006 (9%) in PBEsol and RPBE.", "segregation_energy_on_the_site_nearest_the_fault's_middle_eV": {"r2SCAN": -0.025, "PBEsol": -0.018, "RPBE": -0.019}, "agreement": "The methods agree on the sign. They span 0.007, or 34% of their mean size.", "sites": [{"height_ang": 0.0, "segregation_energy_eV": {"r2SCAN": -0.025, "PBEsol": -0.018, "RPBE": -0.019}, "r2SCAN": {"without_the_guest": {"stacking": "hexagonal", "neighbours_ang": "6 Al at 2.821, 6 Al at 2.838"}, "neighbours_ang": "6 Al at 2.824, 6 Al at 2.839", "move_off_the_site_ang": 0.0, "bader_charge_e": -2.4, "segregation_on_the_coarser_mesh_eV": -0.055}}, {"height_ang": -2.32, "segregation_energy_eV": {"r2SCAN": 0.07, "PBEsol": 0.059, "RPBE": 0.05}, "r2SCAN": {"without_the_guest": {"stacking": "cubic", "neighbours_ang": "9 Al at 2.820, 3 Al at 2.838"}, "neighbours_ang": "3 Al at 2.768, 6 Al at 2.819, 3 Al at 2.917", "move_off_the_site_ang": 0.09, "bader_charge_e": -2.4, "segregation_on_the_coarser_mesh_eV": 0.031}}, {"height_ang": -4.62, "segregation_energy_eV": {"r2SCAN": -0.021}, "r2SCAN": {"without_the_guest": {"stacking": "cubic", "neighbours_ang": "9 Al at 2.820, 3 Al at 2.824"}, "neighbours_ang": "6 Al at 2.822, 6 Al at 2.828", "move_off_the_site_ang": 0.0, "bader_charge_e": -2.4, "segregation_on_the_coarser_mesh_eV": -0.056}}, {"height_ang": -6.93, "segregation_energy_eV": {"r2SCAN": -0.005}, "r2SCAN": {"without_the_guest": {"stacking": "cubic", "neighbours_ang": "12 Al at 2.822"}, "neighbours_ang": "6 Al at 2.823, 6 Al at 2.829", "move_off_the_site_ang": 0.0, "bader_charge_e": -2.4, "segregation_on_the_coarser_mesh_eV": -0.016}}, {"height_ang": -9.24, "role": "the reference", "stands_at_eV": 0.0, "r2SCAN": {"without_the_guest": {"stacking": "cubic", "neighbours_ang": "12 Al at 2.821"}, "neighbours_ang": "6 Al at 2.823, 6 Al at 2.828", "move_off_the_site_ang": 0.0, "bader_charge_e": -2.4}}], "change_in_the_fault's_energy_for_each_percent_of_those_sites_mJ_per_m2": {"about": "It's an estimate for dilute guests spread at random, with no segregation. One part sums the energies on the 5 atomic planes of Al nearest the fault, and is uncertain by about 0.6, from the reference alone. The other is from the clean fault's energies in our DFT code under biaxial strains of ±2%, as each per cent changes the lattice by +0.008%, taken as alike along all axes.", "r2SCAN": 1.7, "its_parts": {"from_the_sites": 1.7, "from_the_lattice": 0.0}}, "relaxation_volume_at_the_reference_from_the_cell's_pressure_r2SCAN_ang3": 0.4, "clean_fault_r2SCAN": {"energy_mJ_per_m2": 64.7, "expansion_along_the_normal_ang": 0.02, "volume_for_each_site_ang3": 15.91}, "perfect_crystal_r2SCAN": {"space_group": "Fm-3m (225)", "unstrained_cell_to_which_the_indices_refer": {"a_ang": 3.989, "b_ang": 3.989, "c_ang": 3.989, "alpha": 90.0, "beta": 90.0, "gamma": 90.0}, "bulk_modulus_at_fixed_shape_and_sites_GPa": 93}, "structures_r2SCAN": {"about": "The atoms are those nearest the guest, in Å from it, with z along the fault's normal.", "cell_ang": [[8.462, -4.885, 0.0], [0.0, 9.771, 0.0], [0.0, 0.0, 36.941]], "at_a_height_of_0.0_ang": ["Au 0.000 0.000 0.000", "Al 1.408 2.448 0.000", "Al 2.824 -0.005 0.000", "Al -1.416 -2.443 0.000", "Al 1.416 -2.443 0.000", "Al -2.824 -0.005 0.000", "Al -1.408 2.448 0.000", "Al -1.412 0.815 -2.325", "Al -1.412 0.815 2.325", "Al 0.000 -1.630 -2.325", "Al 0.000 -1.630 2.325", "Al 1.412 0.815 -2.325", "Al 1.412 0.815 2.325", "Al -2.826 -1.632 -2.324", "Al -2.826 -1.632 2.324", "Al 2.826 -1.632 -2.324", "Al 2.826 -1.632 2.324", "Al 0.000 3.263 -2.324", "Al 0.000 3.263 2.324", "Al 4.227 2.441 0.000", "Al 0.000 -4.881 0.000", "Al -4.227 2.441 0.000", "Al 4.224 0.813 -2.317", "Al 4.224 0.813 2.317", "Al -2.816 3.251 -2.317", "Al -2.816 3.251 2.317", "Al -1.408 -4.065 -2.317", "Al -1.408 -4.065 2.317", "Al 1.408 -4.065 -2.317", "Al 1.408 -4.065 2.317"], "at_the_reference": ["Au 0.000 0.000 0.000", "Al 1.412 2.445 0.000", "Al 2.823 0.000 0.000", "Al -1.412 -2.445 0.000", "Al 1.412 -2.445 0.000", "Al -2.823 0.000 0.000", "Al -1.412 2.445 0.000", "Al 1.412 0.815 -2.310", "Al -1.412 -0.815 2.310", "Al 1.412 -0.815 2.310", "Al 0.000 -1.630 -2.310", "Al 0.000 1.630 2.310", "Al -1.412 0.815 -2.310", "Al 2.828 1.632 2.308", "Al -2.828 -1.632 -2.308", "Al 0.000 -3.265 2.308", "Al 2.828 -1.632 -2.308", "Al -2.828 1.632 2.308", "Al 0.000 3.265 -2.308", "Al -4.224 -0.814 2.301", "Al 2.817 3.252 -2.301", "Al -2.817 -3.252 2.301", "Al 4.224 0.814 -2.301", "Al -1.408 -4.065 -2.301", "Al 2.817 -3.252 2.301", "Al 1.408 -4.065 -2.301", "Al 4.224 -0.814 2.301", "Al -4.224 0.814 -2.301", "Al -1.408 4.065 2.301", "Al -2.817 3.252 -2.301"]}, "run_times": ["r²SCAN relaxation of the perfect crystal, in VASP (1 atoms): 258 s on 16 vCPUs (AMD EPYC).", "r²SCAN relaxation of a fault, with single points of it and of the perfect crystal, in VASP (16 atoms): 1,008 s on 32 vCPUs (AMD EPYC).", "a search of a guest's sites and forms on the learned potential PET-MAD (192 atoms): 101 s on 16 vCPUs (AMD EPYC).", "r²SCAN runs of the wide cell without a guest, in VASP, 2 runs (192 atoms): 2,752 to 6,340 s each on 32 vCPUs (AMD EPYC).", "r²SCAN relaxation and single point of a guest at one site, in VASP, 5 runs (192 atoms): 6,241 to 10,568 s each on 32 vCPUs (AMD EPYC, Intel Xeon).", "PBEsol search for the perfect crystal's volume, in VASP (1 atoms): 50 s on 16 vCPUs (AMD EPYC).", "PBEsol single points on r²SCAN's structures, in VASP, 3 runs (192 atoms): 1,842 to 2,862 s each on 32 vCPUs (AMD EPYC).", "RPBE search for the perfect crystal's volume, in VASP (1 atoms): 55 s on 16 vCPUs (AMD EPYC).", "RPBE single points on r²SCAN's structures, in VASP, 3 runs (192 atoms): 2,018 to 3,302 s each on 32 vCPUs (AMD EPYC)."]}